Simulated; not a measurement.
{"reaction": "[GaH2Cl]2 → 2 GaH2Cl", "what": "Splitting the dimer of chlorodihydridogallium, in the gas", "about": "Each species is calculated as one uncharged molecule in vacuum, in its lowest form found, whatever its form in a real solid, liquid or vapour. Molecules are chosen to fill series, and some have never been made.", "series": ["Splitting the dimer of MH2Cl, in the gas", "Splitting the dimer of GaH2Z, in the gas"], "method": {"program": "The DFT code, in Gaussian basis sets, with all electrons and scalar relativity (X2C).", "structures": "Shapes, conformers and spins were searched with the learned potential OrbMol-v2. The lowest few of each spin were then relaxed in PBE0-D3(BJ), which also gave the harmonic vibrations. That used x2c-TZVPPall on C and H, and the energies' basis on other atoms.", "energies": "Single points on those structures, each with a search for lower electronic states, in x2c-TZVPPall (quadruple zeta from K on) with added diffuse functions, and with no counterpoise correction. Open shells are unrestricted, and so is a singlet where that lowers it. Each species has the spin that is lowest in ωB97M-V, which is the main method. ωB97M(2) is a double hybrid.", "CCSD(T)": "On restricted Hartree–Fock orbitals, in x2c-TZVPPall, plus MP2's change on going to x2c-QZVPPall with added diffuse functions. Hf to Hg instead have cc-pwCVTZ-PP and cc-pwCVQZ-PP, with core potentials. The valence is correlated, with any shells just under it, and the rest is frozen. It isn't extrapolated to a complete basis.", "thermal_terms": "An ideal gas at 1 bar, of rigid rotors with PBE0-D3(BJ)'s unscaled harmonic vibrations. The entropy of modes under about 100 cm⁻¹ is damped by Grimme's formula. Only one conformer counts, so entropies and free energies of floppy molecules are rough. All the methods share these terms, and the spin–orbit shift.", "charges_and_bond_orders": "Intrinsic charges and spin populations come from the DFT code's own form of intrinsic atomic orbitals, and bond orders are Wiberg–Mayer indices in similar orbitals.", "spin_orbit_coupling": "Only degenerate radicals' first-order lowering is counted, from their PBE0 orbitals, or for a free atom from the DFT code's built-in PBE atom."}, "check_against_measurements": "This reaction counts as unchecked, as the check had too few cases like it. On 20 measured enthalpies of splitting dimers (halides of Li, Na, K, Al, Ga, In, Sn and Fe, and Al2Me6), ωB97M-V is off by a mean of 5 kJ/mol (3.1%), and passes the marks that were set beforehand.", "check_of_the_search": "Of 139 random reactions that were searched again, with 2.5 times the effort and other random starts, 0 of 263 species and 2 of 32 saddles came out over 4 kJ/mol lower. The largest fall in a barrier was 41 kJ/mol (13%). The reaction enthalpies moved by a mean of 0.1 kJ/mol (0.04%). That leaves out 1 whose repeat hadn't ended.", "products_less_reactants": {"enthalpy_at_298_K_kJ_per_mol": {"ωB97M-V": 105.5, "PBE0-D3(BJ)": 108.1, "r²SCAN-D4": 112.4, "ωB97M(2)": 107.1, "CCSD(T)": 106.6}, "agreement": "The 5 values agree on its sign. They span 7 kJ/mol, or 7% of ωB97M-V's.", "its_parts_kJ_per_mol": {"ωB97M-V electronic energy": 112.4, "spin–orbit shift": 0.0, "PBE0-D3(BJ) zero-point energy": -7.7, "heating to 298 K": 0.7}, "PBE0-D3(BJ)_entropy_at_298_K_J_per_mol_K": 159, "ωB97M-V_Gibbs_energy_at_1_bar_kJ_per_mol": {"298 K": 58, "500 K": 25, "700 K": -6}, "D3(BJ)_dispersion's_part_of_PBE0's_value_kJ_per_mol": 11.0}, "ceilings_on_the_rate": {"method": "A rough ceiling, as no path was searched: the equilibrium constant, times the rate at which the two products would rejoin if every collision of hard spheres 5 Å across did so, and at most kT/h. A barrier to rejoining, a change of spin or the need to line up makes the real rate lower, perhaps by powers of ten. It's the forward rate alone, in the high-pressure limit, so a small molecule at a reactor's pressure can be far slower, and a surface far faster. The rates aren't checked against measurements, and an error of 10 kJ/mol changes one 8-fold at 300 °C. The methods share their entropies, whose error can be tenfold too, and isn't in the spread.", "200 °C": {"log10_of_the_rate_per_s": {"ωB97M-V": 6.1, "PBE0-D3(BJ)": 5.8, "r²SCAN-D4": 5.4, "ωB97M(2)": 5.9, "CCSD(T)": 6.0}, "spread_across_methods_in_powers_of_ten": 0.8, "in_ωB97M-V": {"set_by": "the products' parting", "ΔH_kJ_per_mol": 103, "log10_of_the_prefactor_of_exp(−ΔH/RT)_per_s": 17.5}}, "300 °C": {"log10_of_the_rate_per_s": {"ωB97M-V": 8.1, "PBE0-D3(BJ)": 7.9, "r²SCAN-D4": 7.5, "ωB97M(2)": 8.0, "CCSD(T)": 8.0}, "spread_across_methods_in_powers_of_ten": 0.6, "in_ωB97M-V": {"set_by": "the products' parting", "ΔH_kJ_per_mol": 102, "log10_of_the_prefactor_of_exp(−ΔH/RT)_per_s": 17.4}}, "400 °C": {"log10_of_the_rate_per_s": {"ωB97M-V": 9.5, "PBE0-D3(BJ)": 9.3, "r²SCAN-D4": 9.0, "ωB97M(2)": 9.4, "CCSD(T)": 9.4}, "spread_across_methods_in_powers_of_ten": 0.5, "in_ωB97M-V": {"set_by": "the products' parting", "ΔH_kJ_per_mol": 100, "log10_of_the_prefactor_of_exp(−ΔH/RT)_per_s": 17.3}}}, "species": [{"species": "[GaH2Cl]2", "name": "chlorodihydridogallium dimer", "formula": "H4Cl2Ga2", "spin": "singlet", "starts_relaxed": {"by the learned potential": 48, "by DFT, until clearly higher": 6}, "in_PBE0-D3(BJ)": {"bonds_to_the_centre": [{"ligand": "H", "count": 4, "distances_Å": {"Ga–H": 1.536}, "bond_order": 0.93, "relaxed_force_constant_N_per_m": 245, "ligand's_intrinsic_charge_e": -0.14}, {"ligand": "Cl", "count": 2, "binds": "bridging", "distances_Å": {"Ga–Cl": [2.36, 2.361]}, "sum_of_those_bonds'_orders": 1.12, "ligand's_intrinsic_charge_e": -0.26}], "angles_degrees": {"Cl–Ga–Cl": [90], "Cl–Ga–H": [106], "H–Ga–H": [134]}, "distance_between_the_centres_Å": 3.328, "bond_order_between_the_centres": 0.04, "centre's_charge_e": {"intrinsic": 0.54, "Bader": 1.32}, "dipole_moment_D": 0.0, "highest_filled_level_eV": -8.42, "orbital_gap_eV": 7.39, "zero_point_energy_kJ_per_mol": 83.6, "entropy_at_298_K_J_per_mol_K": 370, "strongest_harmonic_infrared_bands_[cm⁻¹,km/mol]": [[272, 187], [695, 226], [707, 320], [2048, 126], [2066, 308]], "atoms_Å": "Ga 0.000 0.000 0.000; H -0.062 1.492 0.358; H -0.202 -0.799 -1.296; Cl 1.999 -0.813 0.958; Ga 0.737 -1.923 2.615; H 0.800 -3.417 2.263; H 0.937 -1.118 3.907; Cl -1.262 -1.116 1.653"}}, {"species": "GaH2Cl", "name": "chlorodihydridogallium", "formula": "H2ClGa", "spin": "singlet", "starts_relaxed": {"by the learned potential": 16, "by DFT, until clearly higher": 3}, "in_PBE0-D3(BJ)": {"bonds_to_the_centre": [{"ligand": "H", "count": 2, "distances_Å": {"Ga–H": 1.54}, "bond_order": 0.92, "relaxed_force_constant_N_per_m": 241, "ligand's_intrinsic_charge_e": -0.15}, {"ligand": "Cl", "count": 1, "distances_Å": {"Ga–Cl": 2.142}, "bond_order": 1.0, "relaxed_force_constant_N_per_m": 233, "ligand's_intrinsic_charge_e": -0.34}], "angles_degrees": {"Cl–Ga–H": [115], "H–Ga–H": [130]}, "centre's_charge_e": {"intrinsic": 0.64, "Bader": 1.31}, "dipole_moment_D": 2.05, "highest_filled_level_eV": -8.45, "orbital_gap_eV": 6.61, "zero_point_energy_kJ_per_mol": 38.0, "entropy_at_298_K_J_per_mol_K": 264, "strongest_harmonic_infrared_bands_[cm⁻¹,km/mol]": [[410, 69], [623, 80], [736, 139], [2035, 56], [2045, 180]], "atoms_Å": "Ga 0.000 0.000 0.000; H 0.385 -1.043 -1.066; H -0.061 1.537 -0.085; Cl -0.537 -0.818 1.906"}}], "notes_on_the_results": {"remarks": ["The dimer is bridged by 2 Cl."]}, "run_times": ["search over shapes, conformers and spins, with the learned potential OrbMol-v2, 2 runs (4 to 8 atoms): 11 to 46 s each on 4 vCPUs (AMD EPYC, Intel Xeon).", "PBE0-D3(BJ) relaxations and vibrations, in the DFT code, 2 runs (4 to 8 atoms): 51 to 501 s each on 4 vCPUs (AMD EPYC).", "single points in four functionals, with PBE0's charges and bond orders, in the DFT code, 2 runs (4 to 8 atoms): 21 to 99 s each on 4 vCPUs (AMD EPYC).", "CCSD(T) in a triple-zeta basis, and MP2 in a quadruple-zeta one, in the DFT code (8 atoms): 32 s on 16 vCPUs (AMD EPYC).", "CCSD(T) in a triple-zeta basis, and MP2 in a quadruple-zeta one, in the DFT code (4 atoms): 12 s on 4 vCPUs (AMD EPYC)."]}